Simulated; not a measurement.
{"formula": "K2CeSi6O15", "space_group": "C2/c", "property": "effective masses", "method": {"name": "r²SCAN without spin–orbit coupling or phonons, as the bare bands' conductivity masses, averaged over each edge's carriers at 300 K", "program": "The DFT code and BoltzTraP2 26.3.1"}, "notes": ["A carrier's mass is the harmonic mean over directions.", "The distance to the next band is the least at one k-point, among the states within 0.1 eV of the edge.", "A density-of-states mass gives the effective density of states at 300 K, and can lie under the conductivity mass where a band isn't parabolic.", "Values are capped at 50 mₑ. A heavier mass is only rough, and the interpolation's noise can make it far too light.", "Coordinates of k are in the reciprocal axes of the conventional cell.", "The remaining notes are on the crystal's structure and ground state.", "The gap in r²SCAN is typically 20 to 30% too narrow, by our tests."], "caution": "Some of these results are doubtful; see the notes after them.", "values": {"electron_mass_mₑ": "over 50", "electron_masses_by_direction_mₑ": {"normal to the bc plane": "over 50", "along c": "over 50", "along b": "over 50"}, "electron_density_of_states_mass_mₑ": 37, "effective_density_of_conduction_states_at_300_K_per_cm3": 5.6e+21, "conduction_bottom_at": "zone-boundary point k = (1, 0, 0)", "distance_to_the_next_conduction_band_eV": 0.0, "hole_mass_mₑ": 9.5, "hole_masses_by_direction_mₑ": {"at 4° from the normal to the ab plane": 4.8, "at 4° from a": 13, "along b": 37}, "hole_density_of_states_mass_mₑ": 13, "effective_density_of_valence_states_at_300_K_per_cm3": 1.2e+21, "valence_top_at": "near k = (0.79, 0, −0.6)", "distance_to_the_next_valence_band_eV": 0.0}, "structure": {"cell": {"a": 17.609, "b": 8.726, "c": 11.868, "beta": 132.15}, "sites": [["K", "8f", 0.0771, 0.1749, -0.0013], ["Ce", "4e", 0, 0.166, 0.25], ["Si", "8f", 0.0958, 0.4673, 0.7732], ["Si", "8f", 0.1651, 0.2618, 0.6444], ["Si", "8f", 0.225, 0.0307, 0.8777], ["O", "4e", 0, 0.6067, 0.25], ["O", "8f", 0.0809, 0.3527, 0.2426], ["O", "8f", 0.0916, 0.149, 0.5027], ["O", "8f", 0.0952, 0.3727, 0.6548], ["O", "8f", 0.1064, 0.021, 0.7929], ["O", "8f", 0.202, 0.4245, 0.9436], ["O", "8f", 0.2364, 0.3695, 0.6372], ["O", "8f", 0.2443, 0.1648, 0.8027]], "relaxed_in": "r²SCAN", "starting_structure": "a measured one from the Crystallography Open Database"}, "ground_state": {"method": "r²SCAN", "program": "dft", "energy_above_hull_meV_per_atom": 0, "magnetic_order": "none"}, "notes_on_the_results": {"notes": ["The conduction band comes within 0.02 eV of its bottom at a point near k = (0.79, 0, −0.6) too.", "Electrons, whose edge lies at the zone-boundary point k = (1, 0, 0): 14000 mₑ normal to the bc plane, over 100000 along c and over 100000 along b, with a harmonic mean of 34000. Their band comes within 0.02 eV of that edge at a point near k = (0.79, 0, −0.6), where the gap counts as direct. Their density-of-states mass, with all bands and valleys, is 36.7 mₑ. Two bands meet at the edge, to within 5 meV.", "With spin–orbit coupling the conduction bottom is at Γ, so the electrons' masses may differ from these.", "The conduction band may be cerium's 4f, which r²SCAN misplaces.", "A check of the slopes at some points suggests that the interpolation makes the electrons about 10% too light."], "on_the_method": {"known_error": "We have no test on bands as narrow as its electrons' and holes', whose masses depend strongly on the functional, and whose real carriers often hop as small polarons."}}, "run_times": {"this_property": ["r²SCAN single point with band energies, 7 runs (48 atoms, 18 k-points): from 12 s (bands at 2 k-points) to 94 s (bands at 320 k-points) on 16 vCPUs (AMD EPYC), summing to 6.2 min.", "BoltzTraP2, band interpolation and Boltzmann transport (48 atoms, 22 bands, 386 irreducible k-points): 22 s on 4 vCPUs (AMD EPYC).", "Together these used 1.7 vCPU-hours."]}}